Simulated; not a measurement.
{"formula": "YAgSnTe3", "space_group": "Cmcm", "property": "electric field gradients and quadrupole couplings", "method": {"name": "r²SCAN+rVV10", "program": "dft", "known_error": "In our tests on 74 crystals, 83 quadrupole couplings of various elements lay typically 10% from the measured ones, and within 25% four times in five, though small ones can be far off."}, "notes": ["The gradients are for atoms at rest. Vzz is the tensor's principal value of largest size. A site's number counts its element's sites in the structure's order.", "Spin–orbit coupling is left out, which can move the gradients at and beside Sn and Te. In our tests it moved some heavy elements' by next to nothing, and Bi's in Bi₂Se₃ by over half.", "The remaining notes are on the crystal's structure and ground state.", "r²SCAN+rVV10 puts Cu's and Ag's filled d levels too high, so such a compound's gap is typically 0.6 to 1.1 eV too narrow, and can close."], "caution": "Some of these results are doubtful; see the notes after them.", "structure": {"cell": {"a": 4.31, "b": 14.525, "c": 11.168}, "sites": [["Ag", "4c", 0, 0.4746, 0.25], ["Y", "4a", 0, 0, 0], ["Sn", "4c", 0, 0.7681, 0.25], ["Te", "4c", 0, 0.098, 0.25], ["Te", "8f", 0, 0.3532, 0.0584]], "relaxed_in": "r²SCAN+rVV10", "starting_structure": "a calculated one from the Open Quantum Materials Database"}, "values": {"sites": {"Ag": {"Vzz_1e21_V_per_m2": 2.59, "asymmetry": 0.26, "Vzz_axis": "along a"}, "Y": {"Vzz_1e21_V_per_m2": -2.37, "asymmetry": 0.87}, "Sn": {"Vzz_1e21_V_per_m2": -4.55, "asymmetry": 0.04}, "Te1": {"Vzz_1e21_V_per_m2": -19.6, "asymmetry": 0.32}, "Te2": {"Vzz_1e21_V_per_m2": 8.43, "asymmetry": 0.08}}}, "ground_state": {"method": "r²SCAN+rVV10", "program": "dft", "energy_above_hull_meV_per_atom": 54, "magnetic_order": "none"}, "notes_on_the_results": {"notes": ["By Löwdin's projections, Ag's d orbitals hold 9.85 electrons, and dxy + dx²−y² − (dxz + dyz)/2 − dz² is −0.01, with z along the axis of Vzz. These counts move charge from anions to cations, so they compare only between sites with like neighbours, and to about 0.03 electron. A positive imbalance makes Vzz more positive, but uneven p orbitals, which aren't counted, often outweigh it.", "Where the asymmetry is near 1, Vzz's sign and axis say little."]}, "run_times": {"this_property": ["r²SCAN+rVV10 single point with electric field gradients (12 atoms, 120 k-points): 40 s on 4 vCPUs (Intel Xeon).", "r²SCAN+rVV10 single point (12 atoms, 120 k-points): 48 s on 4 vCPUs (Intel Xeon).", "Together these used 5.9 vCPU-minutes."]}}